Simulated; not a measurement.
{"formula": "PaBr4", "space_group": "I4_1/amd", "property": "magnetic ordering temperature, exchange couplings and magnons", "method": {"name": "r²SCAN+rVV10 fit to collinear orders' energies, with a classical Monte Carlo", "program": "The DFT code and UppASD 6.0.2", "known_error": "Our tests had too few crystals with such spins to give its error."}, "notes": ["The couplings are from the energies of collinear orders, with the relaxed crystal held. 12 runs were made, in cells of up to 20 atoms. The k-meshes have 32 to 64 points.", "The Curie–Weiss temperature is much rougher than an ordering temperature, and can have the wrong sign where couplings compete.", "With the same couplings, quantum spins S would have mean-field and Curie–Weiss temperatures (S + 1)/S times as large as these classical ones.", "The remaining notes are on the crystal's structure and ground state.", "Few compounds of Pa have been made, so a missing competing phase is likelier than usual.", "A partly filled 5f shell has several states in r²SCAN, and a calculation can end in one that is up to 0.1 eV per atom above the lowest, with another gap and another ranking of the magnetic orders.", "r²SCAN puts the filled 5f levels of protactinium too high and the empty ones too low, so the real gap may be much wider than r²SCAN's, as it was by 1.5 to 2 eV in our tests of three dioxides.", "With spin–orbit coupling a gap in r²SCAN+rVV10 is usually too narrow, so it needn't be nearer the real one than the gap without.", "r²SCAN+rVV10 can choose the wrong magnetic order, or give one to a crystal that really has none."], "caution": "Some of these results are doubtful; see the notes after them.", "values": {"neel_temperature_K": null}, "structure": {"origin_choice": 2, "cell": {"a": 8.846, "c": 7.978}, "sites": [["Pa", "4a", 0, 0.75, 0.125], ["Br", "16h", 0, 0.0621, 0.2012]], "relaxed_in": "r²SCAN+rVV10", "starting_structure": "a measured one from the Crystallography Open Database"}, "ground_state": {"method": "r²SCAN+rVV10", "program": "dft", "energy_above_hull_meV_per_atom": 0, "magnetic_order": "antiferromagnetic"}, "notes_on_the_results": {"notes": ["Because of the f moments of Pa, none of the figures below is given as a value.", "They are fitted to E = −Σ J e·e over pairs of unit vectors, so a positive J favours parallel spins. There are 5 couplings, out to 8.8 Å, which take in those of longer bonds. The fit misses the energies by 0.00 meV per spin, where those energies span 1.6 meV per spin. The spins are Pa 1.0 μB, by the orders' net moments. Spin–orbit coupling is left out, and the functional describes the f moments of Pa badly, so what follows may be far from the truth.", "The chief couplings in meV, each with the first atom's number of such neighbours and how their spins lie: Pa–Pa −0.40 (4 at 4.85 Å, opposed), 0.00 (8 at 7.42 Å, parallel), +0.01 (4 at 7.44 Å, opposed), −0.01 (2 at 7.98 Å, parallel), −0.09 (4 at 8.85 Å, parallel).", "All of one atom's couplings add up to: Pa +1.21 meV. In such a sum each counts as positive where it favours this order. In the model, parallel spins lie 1.6 meV per spin above this order, with the structure held.", "In the model this order is stable against every small turn, so no spiral, canting or other order lies lower.", "In a classical Monte Carlo (UppASD) it orders at 2.0 K, against 4.7 K in mean field. The order's stiffness depends on distant couplings, which stand in for all longer ones, so the Monte Carlo's figure is rough. The Curie–Weiss temperature is −7.5 K.", "Magnons, by UppASD's linear spin-wave theory without anisotropy: their band is 3.2 meV wide, and long waves travel at 0.84 km/s in the fastest direction and 0.47 in the slowest. But the long waves depend too much on distant couplings for that to be given as a value.", "The remaining notes are on the crystal's structure and ground state.", "The ground state's moments on protactinium are the spins alone, without the orbital moments that spin–orbit coupling brings. The real moments on protactinium, and their order, may be quite different, or they may vanish."]}, "run_times": {"this_property": ["r²SCAN+rVV10 single point, 2 runs (10 atoms, 4×4×4 k-mesh, spin-polarised): 34 to 43 s each on 4 vCPUs (AMD EPYC).", "r²SCAN+rVV10 single point, 10 runs (20 atoms, spin-polarised): from 39 s (36 k-points) to 2.8 min (32 k-points) on 16 vCPUs (AMD EPYC), summing to 13 min.", "UppASD, classical Heisenberg Monte Carlo temperature scan with the model's ground state and spin waves (2 spins and 22 couplings per cell, supercells of some thousands of spins): 17 s on 16 vCPUs (AMD EPYC).", "Together these used 3.7 vCPU-hours."]}}